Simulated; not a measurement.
{"formula": "Y4Ni3FeO12", "space_group": "P-1", "property": "plasma frequency and Fermi velocity", "method": {"name": "r²SCAN+U (U = 2.4 eV on Ni and 2.5 eV on Fe)", "program": "The DFT code and BoltzTraP2 26.3.1", "known_error": "In our tests on 28 metals, its plasma frequencies missed the measured ones by 13% in the median and were mostly too high, most of all in the magnets Fe and FeSn, at 1.7 and 2.6 times the measured."}, "notes": ["BoltzTraP2 interpolated the bands from 1262 irreducible k-points. The sums over the Fermi surface are at 300 K, without spin–orbit coupling. The plasma frequency is Drude's, unscreened. All electrons are taken to have one mean free path λ, which isn't calculated. Correlations that make electrons heavier are left out.", "These figures depend on the U, and this method can leave a real Mott insulator metallic.", "These are the figures of the magnetic order that is given, and can change much with that order.", "The remaining notes are on the crystal's structure and ground state.", "r²SCAN+U can choose the wrong magnetic order, or give one to a crystal that really has none."], "caution": "The crystal's structure or ground state is in some doubt; see the notes after the results.", "structure": {"cell": {"a": 5.605, "b": 5.188, "c": 7.441, "alpha": 90.13, "beta": 89.62, "gamma": 90.17}, "sites": [["Y", "2i", 0.0751, 0.5208, 0.2448], ["Y", "2i", 0.4194, 1.0193, 0.7553], ["Ni", "1a", 0, 0, 0], ["Ni", "1b", 0, 0, 0.5], ["Ni", "1e", 0.5, 0.5, 0], ["Fe", "1h", 0.5, 0.5, 0.5], ["O", "2i", 0.0297, 0.8958, 0.751], ["O", "2i", 0.1896, 0.3032, 0.9495], ["O", "2i", 0.3132, 0.8, 0.4483], ["O", "2i", 0.3111, 0.8026, 0.0511], ["O", "2i", 0.1947, 0.3059, 0.5534], ["O", "2i", 0.4702, 0.3977, 0.2499]], "relaxed_in": "r²SCAN+U (U = 2.4 eV on Ni and 2.5 eV on Fe)", "starting_structure": "a guess, made by putting other elements into another crystal's structure, and relaxing or resizing it with learned potentials"}, "values": {"plasma_frequency_eV": 1.46, "rms_fermi_velocity_1e5_m_per_s": 2.64, "resistivity_times_mean_free_path_1e-16_ohm_m2": 67.8, "lowest_plasma_frequency_eV": 1.28, "highest_plasma_frequency_eV": 1.63, "resistivity_times_mean_free_path_along_best_axis_1e-16_ohm_m2": 53.1, "resistivity_times_mean_free_path_along_worst_axis_1e-16_ohm_m2": 87.6, "spin_polarisation_of_current_percent": 100}, "ground_state": {"method": "r²SCAN+U", "program": "dft", "energy_above_hull_meV_per_atom": 4, "magnetic_order": "ferromagnetic"}, "notes_on_the_results": {"notes": ["The plasma frequency is 1.63 eV at 2° from the normal to the ab plane, 1.44 at 8° from [110] and 1.28 at 12° from [1−10], with a root mean square of 1.46.", "The resistivity times λ is 53.1 × 10⁻¹⁶ Ω m² along c, 71.4 at 13° from [110] and 87.6 at 17° from [1−10], with a harmonic mean of 67.8.", "The mean plasma frequency is 1.46 eV for the majority spin and 0.00 eV for the minority spin, which add in squares. In these sums the two spins have 0.13 and 0.00 states per eV and atom. With one relaxation time, the current's spin polarisation is 100%, in favour of the majority spin.", "The remaining notes are on the crystal's structure and ground state.", "The crystal's relaxation moved far from the starting structure.", "The crystal comes out as a metal with its U, which suits insulators: a U favours moments, and an order of charges or orbitals that would open a gap can be missed."]}, "run_times": {"this_property": ["r²SCAN+U single point with band energies, 8 runs (20 atoms, 400 k-points, spin-polarised): from 56 s (bands at 241 k-points) to 92 s (bands at 320 k-points) on 16 vCPUs (AMD EPYC), summing to 9.8 min.", "BoltzTraP2, band interpolation and Boltzmann transport, 3 runs (20 atoms): from 3 s (6 bands, 170 irreducible k-points) to 7 s (7 bands, 1,262 irreducible k-points) on 4 vCPUs (AMD EPYC), summing to 13 s.", "Together these used 2.6 vCPU-hours."]}}